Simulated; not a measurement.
{"formula": "Cs2HgO2", "space_group": "I4/mmm", "property": "electric field gradients and quadrupole couplings", "method": {"name": "r²SCAN+rVV10", "program": "dft", "known_error": "These runs use's own PAW data, which differ from the ground state's."}, "notes": ["The gradients are for atoms at rest. Vzz is the tensor's principal value of largest size. A coupling is the size of eQVzz/h, for the isotope's tabulated quadrupole moment Q (Stone, IAEA, INDC(NDS)-0833, 2021).", "Spin–orbit coupling is left out, which can move the gradients at and beside Hg. In our tests it moved some heavy elements' by next to nothing, and Bi's in Bi₂Se₃ by over half.", "We haven't compared a gradient at Hg with measurement, so the known error doesn't cover it.", "The remaining notes are on the crystal's structure and ground state.", "The gap in r²SCAN+rVV10 is typically 20 to 30% too narrow, by our tests."], "structure": {"cell": {"a": 4.347, "c": 14.501}, "sites": [["Cs", "4e", 0, 0, 0.3355], ["Hg", "2a", 0, 0, 0], ["O", "4e", 0, 0, 0.1354]], "relaxed_in": "r²SCAN+rVV10", "starting_structure": "a measured one from the Crystallography Open Database"}, "values": {"sites": {"Cs": {"Vzz_1e21_V_per_m2": 9.54, "asymmetry": 0.0, "isotope": "133Cs", "quadrupole_coupling_size_MHz": 0.791, "highest_NQR_line_MHz": 0.169}, "Hg": {"Vzz_1e21_V_per_m2": -81.8, "asymmetry": 0.0, "Vzz_axis": "along c (towards a neighbouring O)", "isotope": "201Hg", "quadrupole_coupling_size_MHz": 766, "highest_NQR_line_MHz": 383}, "O": {"Vzz_1e21_V_per_m2": 14.1, "asymmetry": 0.0, "isotope": "17O", "quadrupole_coupling_size_MHz": 8.73, "highest_NQR_line_MHz": 2.62}}}, "ground_state": {"method": "r²SCAN+rVV10", "program": "dft", "energy_above_hull_meV_per_atom": 0, "magnetic_order": "none"}, "run_times": {"this_property": ["r²SCAN+rVV10 single point with electric field gradients (5 atoms, 288 k-points): 13 s on 4 vCPUs (Intel Xeon)."]}}